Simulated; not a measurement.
{"formula": "CaCoN", "space_group": "P4/mmm", "property": "dielectric response", "method": {"name": "r²SCAN+U (U = 2.3 eV on Co) finite displacements for the vibrations and the Born charges, by forces and Berry phases, and PBEsol+U (U = 3.32 eV on Co) perturbation theory for the electronic permittivity, at 0 K, in its magnetic order", "program": "dft", "known_error": "In our tests on magnetic insulators, nearly all with a U, PBEsol's electronic permittivity on its own structures was typically 17% above the measured one (17 crystals, whose mean errors ran from 5 to 40%), and in CrN, where it stood in as it does here, both permittivities were about 35% above those of one measured film."}, "notes": ["The indices and the reflectance, at normal incidence, hold well below the gap and above the vibrations, and the polarisability is by Clausius and Mossotti's relation. A single permittivity is a mean over directions, and the single index and the reflectance follow from the mean electronic permittivity. The principal indices are listed lowest first, and the birefringence is their spread.", "Tensors have x along a and y in the plane of a and b.", "The listed frequencies are harmonic, at Γ and transverse, with each degenerate set given once. Stability away from Γ wasn't calculated.", "The static permittivity is for a cell that keeps its shape, so it leaves out any part from a piezoelectric strain.", "The remaining notes are on the crystal's structure and ground state.", "r²SCAN can choose the wrong magnetic order, or give one to a crystal that really has none."], "caution": "Some of these results are doubtful; see the notes after them.", "structure": {"cell": {"a": 3.574, "c": 3.528}, "sites": [["Ca", "1a", 0, 0, 0], ["Co", "1d", 0.5, 0.5, 0.5], ["N", "1c", 0.5, 0.5, 0]], "relaxed_in": "r²SCAN", "starting_structure": "a calculated one from the Alexandria database"}, "values": {"static_permittivity": 20.4, "electronic_permittivity": 13.1, "ionic_permittivity": 7.31, "refractive_index": 3.62, "principal_refractive_indices": [3.473, 3.687, 3.688], "birefringence": 0.215, "reflectance_below_the_gap": 0.321, "electronic_polarisability_Å3_per_formula_unit": 8.85, "static_permittivity_tensor": [[20.9, 0, 0], [0, 21.0, 0], [0, 0, 19.4]], "electronic_permittivity_tensor": [[13.6, 0, 0], [0, 13.6, 0], [0, 0, 12.1]], "born_charges_e": [{"site": "Ca", "mean": 2.66, "tensor": [[3.01, 0, 0], [0, 3.03, 0], [0, 0, 1.96]]}, {"site": "Co", "mean": -0.17, "tensor": [[-1.59, 0, 0], [0, -1.63, -0.22], [0, -0.1, 2.69]]}, {"site": "N", "mean": -2.49, "tensor": [[-1.42, 0, 0], [0, -1.4, 0], [0, 0, -4.65]]}], "infrared_active_frequencies_cm-1": [151, 184, 212, 212, 369, 375, 380, 775], "permittivity_that_each_adds": [0.0, 1.48, 2.06, 2.04, 0.3, 0.39, 0.1, 0.96], "other_optical_frequencies_cm-1": [87, 150, 205, 231, 262, 340, 759], "highest_polar_longitudinal_frequency_cm-1": 864}, "ground_state": {"method": "r²SCAN", "program": "dft", "energy_above_hull_meV_per_atom": 23, "magnetic_order": "antiferromagnetic"}, "notes_on_the_results": {"notes": ["In r²SCAN the gap is under 0.3 eV, so the crystal was relaxed again in r²SCAN+U, with a U of 2.3 eV on Co. These results are for that crystal, and the structure that is given is the one from which it began. The new cell is 2.6% larger, with the space group Fmmm, and its gap on the k-mesh is 0.59 eV. Any axes, sites and symmetries in these results are that group's.", "Perturbation theory here doesn't take r²SCAN with spin, so the electronic permittivity is PBEsol+U's, on the same structure. HSE06 gave no electronic permittivity. The response to a field didn't converge with the k-points of our usual mesh, and no finer one was run. So PBEsol stood in for HSE06, with a U of 3.32 eV on Co. In our tests PBEsol+U's value was 8 to 34% above HSE06's in seven magnets, and 81% in one with a narrow gap, so it doesn't compare well with another crystal's in HSE06.", "Of the 7.31 that the ions add to the mean permittivity, 2.06 comes from the vibration at 212 cm⁻¹ (kinetic energy 60% Ca and 40% Co), 2.04 from that at 212 cm⁻¹ (60% Ca and 39% Co) and 1.48 from that at 184 cm⁻¹ (64% Ca and 29% Co). The polar vibrations' mean frequency, weighted by what each adds and taken over inverse squares, is 227 cm⁻¹.", "The lowest optical vibration's kinetic energy is 67% Ca and 33% N, and the highest one's 81% N and 19% Co.", "With so narrow a gap the electronic permittivity can be far off.", "A comparison in PBEsol, with a U of 3.32 eV on Co, on the crystal relaxed again, gave no result. In PBEsol+U the least direct gap is only 0.28 eV, under our limit of 0.3 eV, below which the response to a field may not be converged. That relaxation, and any run in PBEsol with phonons or Berry phases, count in this record's times, but not in its values.", "A separate calculation in HSE06, on the structure that is given, and free to go on to a finer k-mesh, gave a mean electronic permittivity of 10.32.", "The remaining notes are on the crystal's structure and ground state.", "The crystal lies 23 meV per atom above another structure of this formula, one built by analogy with a form of CaNiN, in space group P4_2/mmc.", "Calculated moments can open a gap as narrow as this crystal's in one that is really a metal, as r²SCAN's do in TaSe₂, though a real gap may also be wider."]}, "run_times": {"this_property": ["r²SCAN+U single point, 7 runs (6 atoms, spin-polarised): from 8 s (5×5×5 k-mesh) to 36 s (8×8×8 k-mesh) on 4 vCPUs (Intel Xeon), summing to 1.7 min.", "r²SCAN+U search for the lowest filling of the orbitals, 3 runs (6 atoms, 3×3×3 k-mesh, spin-polarised, light settings): 9 to 40 s each on 4 vCPUs (Intel Xeon), summing to 82 s.", "r²SCAN+U relaxation (6 atoms, 192 k-points, spin-polarised, 6 steps): 29 s on 4 vCPUs (Intel Xeon).", "r²SCAN+U relaxation, 3 runs (6 atoms, spin-polarised): from 9 s (6×6×6 k-mesh, 4 steps) to 19 s (6×6×6 k-mesh, 6 steps) on 16 vCPUs, summing to 37 s.", "r²SCAN+U single point with band energies (6 atoms, 432 k-points, bands at 400 k-points, spin-polarised): 27 s on 16 vCPUs (Intel Xeon).", "r²SCAN+U single point with band energies (6 atoms, 432 k-points, bands at 5 k-points, spin-polarised): 27 s on 4 vCPUs (Intel Xeon).", "r²SCAN+U finite-difference Γ-point phonons with their ground state (6 atoms, 432 k-points, spin-polarised): 6.6 min on 16 vCPUs (Intel Xeon).", "r²SCAN+U single point with Berry-phase polarisation, 6 runs (6 atoms, 8×8×8 k-mesh, spin-polarised): 43 to 63 s each on 4 vCPUs (Intel Xeon), summing to 5.6 min.", "r²SCAN+U single point with Berry-phase polarisation, 3 runs (6 atoms, 8×8×8 k-mesh, spin-polarised): 30 s to 1.7 min each on 16 vCPUs, summing to 3.8 min.", "HSE06 single point (6 atoms, 90 k-points, spin-polarised): 2.7 min on 16 vCPUs (Intel Xeon).", "HSE06 DFPT permittivity and Born charges with their ground state (6 atoms, 90 k-points, spin-polarised): 14 min on 16 vCPUs (AMD EPYC).", "PBEsol+U single point, 9 runs (6 atoms, spin-polarised): from 6 s (75 k-points, light settings) to 24 s (432 k-points) on 4 vCPUs (Intel Xeon), summing to 1.9 min.", "PBEsol+U search for the lowest filling of the orbitals, 3 runs (6 atoms, 3×3×3 k-mesh, spin-polarised, light settings): 5 to 11 s each on 4 vCPUs (Intel Xeon), summing to 22 s.", "PBEsol+U single point with band energies (6 atoms, 432 k-points, bands at 400 k-points, spin-polarised): 24 s on 16 vCPUs (Intel Xeon).", "PBEsol+U single point with band energies, 4 runs (6 atoms, 432 k-points, spin-polarised): from 7 s (bands at 8 k-points) to 27 s (bands at 15 k-points) on 4 vCPUs (Intel Xeon), summing to 66 s.", "PBEsol+U DFPT permittivity and Born charges with their ground state (6 atoms, 432 k-points, 1,024-point k-mesh for the density and further k-points of its own for the field's response, spin-polarised): 8.8 min on 16 vCPUs (Intel Xeon).", "PBEsol+U relaxation (6 atoms, 6×6×6 k-mesh, spin-polarised, 6 steps): 34 s on 4 vCPUs (Intel Xeon).", "Together these used 11 vCPU-hours."]}}